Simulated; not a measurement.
{"formula": "Au4SnSb3", "space_group": "Imm2", "property": "optical response and colour of a metal", "method": {"name": "r²SCAN", "program": "dft", "known_error": "In our tests on 21 metals, its reflectance near 633 nm missed the measured one by 4 percentage points in the median, but by 19 to 28 in copper, TiN and AuAl₂, and in an earlier test by 38 in VN."}, "notes": ["The spectrum is that of independent particles, without local fields or spin–orbit coupling. The free electrons' damping isn't calculated, but taken as 0.1 eV. The transitions between bands are smeared by 0.1 eV, and their lifetimes, which would smooth peaks and dips, are left out.", "A reflectance is a flat surface's at normal incidence, and the colour is that of its mirror reflection in daylight. They and ε are means over polarisations. The film is free-standing and has that mean ε, and the sunlight is AM1.5G. The sphere is far smaller than the wavelength, and a value for a range is a mean over photon energy.", "r²SCAN puts the filled d bands of Au too high, so any transitions from them begin too low, in a true metal by some tenths of an eV.", "The lowest plasmon is taken as the first energy at which ε₁ rises through zero with an ε₂ under 2, or under 5 if that zero is sharp. The strongest peak of energy loss can lie far higher. Over 8 eV ε₁ often grazes zero, so the plasmon can be many eV wide, and another zero could have counted. Its energy hasn't been tested against measurement."], "caution": "The crystal's structure or ground state is in some doubt; see the notes after the results.", "structure": {"cell": {"a": 4.416, "b": 11.179, "c": 7.651}, "sites": [["Au", "4d", 0, 0.1252, 0], ["Au", "4d", 0, 0.3758, 0.0058], ["Sn", "2a", 0, 0, 0.6691], ["Sb", "2b", 0, 0.5, 0.6676], ["Sb", "4d", 0, 0.2532, 0.3374]], "relaxed_in": "r²SCAN", "starting_structure": "a calculated one, made by putting other elements into a structure from the Materials Project or the Crystallography Open Database and relaxing it with the learned potential PET-OMat"}, "values": {"unscreened_plasma_energy_of_free_electrons_eV": 5.53, "least_unscreened_plasma_energy_over_polarisations_eV": 5.37, "polarisation_of_plasmon_and_onset": "none, as they are those of the mean ε", "lowest_plasmon_eV": 12.55, "interband_onset_eV": null, "reflectance_percent": {"450 nm": 65, "550 nm": 71, "633 nm": 73, "650 nm": 73}, "permittivity_at_633_nm": {"ε1": -17, "ε2": 20}, "interband_ε2": {"0.5 eV": 157, "0.75 eV": 60, "1 eV": 35, "1.25 eV": 26, "1.5 eV": 22, "2 eV": 19, "3 eV": 10, "5 eV": 4.8}, "plasmonic_quality_−ε1/ε2_at_633_nm": 0.84, "colour_CIELAB": {"L*": 87, "a*": 0, "b*": 5, "C*": 5}, "sunlight_absorbed_by_an_opaque_piece_percent": 24, "daylight_through_a_10_nm_film_percent": 22, "width_of_hyperbolic_range_eV": 0.0, "absorption_of_a_small_sphere_in_water_um2_per_um3": {"400 to 700 nm": 16, "700 to 1350 nm": 3.1}, "mean_interband_ε2_from_800_to_2500_nm": 48}, "ground_state": {"method": "r²SCAN", "program": "dft", "energy_above_hull_meV_per_atom": 39, "magnetic_order": "none"}, "notes_on_the_results": {"notes": ["The free electrons' plasma energy is 5.53 eV (5.7 along a, 5.4 along b and 5.5 along c). With the transitions between bands, the lowest plasmon lies at 12.55 eV, where the mean ε₁ rises through zero and ε₂, with the free electrons' part, is 1.3.", "The mean ε₂ of the transitions between bands is already over 1 at 0.3 eV, the lowest energy that is looked at, so no onset is given. A clear window, in which it stays under 1 just above the plasmon, is looked for only where the plasmon lies under 5 eV.", "The absorption of a small sphere of it in water has no strong, clear peak between 0.5 and 5 eV, but rises to 112 μm² per μm³ by 5 eV. The sphere's plasmon needs ε₁ near −3.5 and a small ε₂.", "The remaining notes are on the crystal's structure and ground state.", "Another structure of this formula, one from Alexandria in space group Pm-3m, lies 14 meV per atom below the crystal."]}, "run_times": {"this_property": ["r²SCAN single point with independent-particle optics (8 atoms, 320 k-points, 80-point k-mesh for the optics, 123 bands, k·p interpolation between the k-points): 2.6 min on 4 vCPUs (Intel Xeon)."]}}